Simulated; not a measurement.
{"formula": "Mg4Rh2Ag3", "space_group": "P-3m1", "property": "electric field gradients and quadrupole couplings", "method": {"name": "r²SCAN", "program": "dft", "known_error": "In our tests on 74 crystals, 83 quadrupole couplings of various elements lay typically 10% from the measured ones, and within 25% four times in five, though small ones can be far off."}, "notes": ["The gradients are for atoms at rest. Vzz is the tensor's principal value of largest size. A coupling is the size of eQVzz/h, for the isotope's tabulated quadrupole moment Q (Stone, IAEA, INDC(NDS)-0833, 2021). A site's number counts its element's sites in the structure's order."], "caution": "Some of these results are doubtful; see the notes after them.", "values": {"sites": {"Mg1": {"Vzz_1e21_V_per_m2": 1.02, "asymmetry": 0.0, "Vzz_axis": "along c (along its bonds to Ag and Mg)", "isotope": "25Mg", "quadrupole_coupling_size_MHz": 4.91, "highest_NQR_line_MHz": 1.47}, "Mg2": {"Vzz_1e21_V_per_m2": 0.01}, "Rh": {"Vzz_1e21_V_per_m2": -3.27, "asymmetry": 0.0}, "Ag1": {"Vzz_1e21_V_per_m2": 0.42, "asymmetry": 0.0}, "Ag2": {"Vzz_1e21_V_per_m2": -3.44, "asymmetry": 0.0}}}, "structure": {"cell": {"a": 4.464, "c": 8.491}, "sites": [["Mg", "2c", 0, 0, 0.321], ["Mg", "2d", "1/3", "2/3", 0.1125], ["Rh", "2d", "1/3", "2/3", 0.7862], ["Ag", "1a", 0, 0, 0], ["Ag", "2d", "1/3", "2/3", 0.4401]], "relaxed_in": "r²SCAN", "starting_structure": "a calculated one from the Alexandria database"}, "ground_state": {"method": "r²SCAN", "program": "dft", "energy_above_hull_meV_per_atom": 57, "magnetic_order": "none"}, "notes_on_the_results": {"notes": ["At Rh, Ag1 and Ag2, a coarser mesh of k-points may change the gradient by up to a quarter, or by 0.04 × 10²¹ V/m² where it is small.", "At Mg2 the asymmetry comes out as 0.00, with Vzz along c (along its bonds to Ag and Rh), and 25Mg's coupling and highest NQR line as 0.038 and 0.011 MHz. Only Vzz is given as a value, and it shows only that the gradient is near zero, since in a metal so small a one may be mostly the k-mesh's noise."]}, "run_times": {"this_property": ["r²SCAN single point with electric field gradients, 2 runs (9 atoms): 9 s (1,568 k-points) and 17 s (3,087 k-points) on 16 vCPUs (AMD EPYC)."]}}